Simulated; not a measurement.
{"material": "amorphous SiO₂/largely crystalline HfO₂ with an oxide layer of 50% In and 50% Ti", "family": "dipole layers between amorphous silica and largely crystalline hafnia", "design": {"dopant": "In", "codopant": "Ti", "share": 50}, "added_cations_1e14_per_cm2": {"In": 3.63, "Ti": 3.63}, "method": "Learned potentials made this structure. NEP89 quenched the two films, and PET-MAD relaxed them, and then, with every mass set to 25 u, melted the middle of the stack at 5000 K, held it at 3200 K for 4.5 ps, cooled it to 1400 K in 9 ps and then to 100 K, and relaxed it. r²SCAN at 500 eV (PAW, Γ point, dipole correction) then relaxed it for up to 12 steps, towards 0.12 eV/Å. Atoms tagged 0 stayed where the potentials put them, and those tagged 2 moved as one body. The undoped stacks' and crystalline oxides' values were calculated beforehand in the DFT code, with the same PAW files. A threshold shift is the vacuum step of a blank, which is the same stack with a layer of HfO₂, less this stack's.", "check_against_measurements": "This method missed its check: for six elements, differences between mean shifts were 0.32 V off, where 0.25 was allowed and predicting no change gives 0.44. That supports a large change's direction, and not its size. The other quantities are unchecked. No measured shift was compared for In. Measured with Ti alone, in other stacks: about +0.25 V for 1 nm of its oxide (Maeng et al., Applied Physics Letters 96, 082905, 2010).", "limits": "There is no silicon channel, gate metal or fixed charge, and the layer was put at the interface by hand. The potentials have no explicit long-range electrostatics. PET-MAD's energies favour large dipoles more than r²SCAN's do, so it probably exaggerates differences between layers. The slab's free faces can set its gap. The melt's height is fixed by an assumed volume for each oxide, which the added thickness mostly repeats.", "note": "This is one small glass. Its step scatters from glass to glass by 0.6 to 1.2 V, depending on the layer, so only the mean of many is a prediction. A state's shares are as the DFT code divides it among the atoms, and another division would give other shares.", "zero_of_the_shifts": "The blank only adds HfO₂ to HfO₂, which should shift nothing, yet its vacuum step lies 0.26 ± 0.05 V from that of the stack with no layer, for an unknown cause. So the zero of these shifts is unsure by about that much, and those from the blank were mostly more negative than the measured ones. This layer's mean shift is negative from the blank and positive from the stack with no layer, so the calculation doesn't show which way it moves a threshold.", "threshold_shift_of_all_cells_V": {"mean": -0.048, "standard_error": 0.059, "cells": 126, "mean_from_the_stack_with_no_layer": 0.223}, "r2SCAN": {"vacuum_step_hafnia_less_silica_eV": -1.268, "slab_gap_eV": 3.049, "highest_filled_state_shares": {"Si": 0.07, "O": 0.93, "Hf": 0.0, "In": 0.0, "Ti": 0.0}, "lowest_empty_state_shares": {"Si": 0.02, "O": 0.36, "Hf": 0.01, "In": 0.27, "Ti": 0.35}, "threshold_shift_V": -0.573, "largest_force_left_eV_per_angstrom": 0.288, "dopants": {"In": {"effective_coordination_number": 4.54, "oxygen_bond_angstrom": 2.135, "share_of_its_oxygens_on_Si": 0.2, "share_of_its_oxygens_on_Hf": 0.47}, "Ti": {"effective_coordination_number": 4.54, "oxygen_bond_angstrom": 1.913, "share_of_its_oxygens_on_Si": 0.11, "share_of_its_oxygens_on_Hf": 0.67}}, "Si_O_Si_bridges": 44, "oxygens_on_one_Si": 7, "O_O_bonds": 0}, "structure_from_the_learned_potentials": {"cell_angstrom": [10.5, 10.5, 29.0], "elements": "Si O O O O Si Si O O O Si O Si O O Si Si O Si Si O O O O O O O Si O O Si O O O O O O O Si O Si Si O O Si O Si O O O O Si O O O O Si O O O Si O O Si O O Si O O Si Si Si O O O O Hf O O Hf Hf O O O O O Hf O O O O O Hf O O O Hf O O O O O O Hf O O Hf Hf Hf O O O O O Hf O O Hf Hf Hf O O Hf O O Hf O O O O Hf Hf O O Hf O Hf O Hf Hf O Hf Hf O O In O O O O Ti O O Ti In O O O Ti O O In Ti In O O", "tags": "1111101001001000110101010100110100111100100110101001001000011110010110111121112112111211121211222122111121221212211111122222212121221122221222221111111111111111111111", "positions_angstrom": [[7.841, 4.139, 14.262], [8.581, 9.261, 12.811], [2.678, 8.626, 10.323], [0.537, 9.261, 11.8], [8.584, 5.032, 13.135], [1.683, 9.349, 5.9], [9.235, 6.737, 9.611], [3.358, 4.165, 8.496], [4.925, 0.256, 5.658], [8.854, 8.021, 10.525], [9.61, 0.079, 6.084], [5.833, 0.377, 8.124], [3.383, 1.754, 11.336], [0.012, 7.313, 8.776], [5.95, 8.423, 5.328], [5.747, 9.278, 8.394], [7.98, 1.67, 9.891], [0.572, 4.657, 12.547], [7.364, 8.308, 6.172], [6.359, 2.296, 12.298], [2.105, 6.207, 7.743], [3.23, 4.996, 12.52], [8.967, 1.576, 5.906], [8.959, 2.968, 14.691], [4.511, 8.769, 7.449], [5.341, 8.759, 9.865], [7.072, 8.589, 7.756], [4.584, 9.181, 5.855], [9.832, 1.102, 13.17], [2.805, 0.287, 11.824], [1.116, 0.447, 8.205], [4.774, 2.031, 12.119], [8.209, 4.13, 6.596], [3.106, 8.949, 5.177], [10.044, 7.105, 12.668], [2.215, 2.828, 11.574], [8.685, 0.465, 10.491], [7.091, 0.965, 12.837], [8.014, 2.541, 6.828], [8.266, 6.064, 8.497], [9.63, 8.475, 11.893], [0.682, 6.831, 7.372], [0.907, 7.991, 6.293], [1.318, 2.695, 14.219], [8.434, 0.242, 13.394], [1.533, 2.036, 8.19], [10.345, 2.063, 14.362], [8.243, 2.182, 8.4], [1.698, 5.087, 10.278], [2.145, 10.183, 7.212], [6.48, 2.259, 6.421], [1.792, 9.794, 10.968], [10.131, 0.107, 7.642], [10.202, 5.732, 6.716], [6.619, 3.504, 13.352], [7.892, 6.78, 6.003], [8.597, 5.654, 6.947], [3.987, 2.076, 7.23], [8.492, 9.428, 5.765], [9.457, 5.516, 10.659], [1.963, 4.411, 11.761], [3.859, 6.459, 9.733], [6.99, 2.595, 10.775], [5.31, 1.259, 6.862], [0.48, 10.253, 5.206], [3.664, 1.804, 9.742], [3.064, 2.584, 8.428], [1.17, 0.098, 9.744], [4.394, 7.842, 12.128], [2.675, 5.5, 9.063], [4.103, 7.873, 10.533], [9.788, 5.572, 12.247], [4.665, 0.695, 15.03], [8.894, 2.882, 17.96], [1.874, 9.263, 22.009], [1.742, 8.135, 17.965], [7.312, 9.327, 18.263], [7.157, 2.638, 19.932], [8.873, 9.263, 22.008], [3.474, 9.489, 18.417], [1.892, 6.765, 19.721], [3.625, 8.937, 23.822], [3.609, 0.167, 20.197], [1.793, 2.856, 18.103], [3.534, 7.966, 19.858], [1.87, 1.29, 21.808], [0.13, 4.156, 18.418], [0.068, 5.392, 20.131], [5.108, 5.948, 17.863], [5.374, 4.011, 22.008], [7.072, 0.109, 20.014], [8.874, 4.015, 22.011], [5.367, 6.903, 19.723], [0.214, 7.205, 15.813], [3.623, 1.244, 23.762], [0.123, 6.496, 23.772], [3.625, 10.376, 22.291], [7.067, 5.469, 20.067], [7.124, 6.495, 23.767], [1.875, 4.015, 22.006], [1.884, 5.385, 18.295], [9.075, 0.223, 18.104], [5.424, 3.175, 18.18], [5.362, 1.601, 19.66], [0.126, 3.685, 23.821], [7.21, 7.938, 19.847], [5.373, 7.79, 23.398], [0.123, 10.378, 22.292], [8.319, 1.488, 16.413], [7.122, 3.685, 23.823], [0.097, 0.14, 20.203], [0.123, 8.938, 23.821], [8.871, 1.291, 21.811], [3.733, 5.423, 20.103], [3.582, 4.123, 18.338], [5.368, 8.565, 18.317], [3.59, 2.744, 19.867], [8.834, 1.565, 19.72], [8.892, 6.797, 19.723], [8.873, 7.791, 23.398], [8.875, 6.542, 21.814], [3.625, 6.495, 23.77], [5.373, 2.539, 23.397], [5.371, 1.29, 21.811], [0.123, 1.245, 23.764], [1.874, 1.55, 19.721], [7.122, 8.936, 23.822], [1.748, 0.155, 18.234], [5.371, 6.538, 21.814], [8.922, 5.525, 18.066], [8.874, 2.54, 23.397], [1.873, 7.792, 23.402], [9.072, 8.18, 18.071], [0.17, 7.934, 20.018], [0.124, 5.13, 22.299], [5.375, 9.261, 22.006], [3.625, 5.128, 22.296], [7.124, 1.244, 23.768], [0.158, 9.393, 18.607], [7.124, 5.127, 22.296], [1.872, 6.542, 21.817], [1.874, 2.54, 23.394], [7.125, 10.378, 22.294], [3.624, 3.686, 23.822], [0.57, 4.196, 16.382], [4.155, 9.41, 14.288], [7.586, 5.141, 15.515], [6.72, 0.53, 17.27], [4.418, 0.79, 17.956], [3.568, 3.091, 16.362], [1.984, 7.528, 15.976], [3.125, 6.172, 15.769], [6.696, 2.613, 15.927], [5.138, 1.748, 16.408], [7.204, 4.188, 18.351], [8.276, 0.122, 14.99], [0.04, 1.493, 15.911], [7.014, 7.867, 16.639], [5.194, 7.408, 16.554], [0.083, 2.669, 19.893], [2.413, 8.293, 14.26], [8.779, 6.722, 16.218], [1.658, 2.877, 16.059], [3.672, 6.548, 13.642], [3.729, 8.709, 16.492], [5.222, 7.558, 14.703]]}, "structure_after_r2SCAN": {"cell_angstrom": [10.5, 10.5, 29.0], "elements": "Si O O O O Si Si O O O Si O Si O O Si Si O Si Si O O O O O O O Si O O Si O O O O O O O Si O Si Si O O Si O Si O O O O Si O O O O Si O O O Si O O Si O O Si O O Si Si Si O O O O Hf O O Hf Hf O O O O O Hf O O O O O Hf O O O Hf O O O O O O Hf O O Hf Hf Hf O O O O O Hf O O Hf Hf Hf O O Hf O O Hf O O O O Hf Hf O O Hf O Hf O Hf Hf O Hf Hf O O In O O O O Ti O O Ti In O O O Ti O O In Ti In O O", "tags": "1111101001001000110101010100110100111100100110101001001000011110010110111121112112111211121211222122111121221212211111122222212121221122221222221111111111111111111111", "positions_angstrom": [[7.692, 3.99, 13.975], [8.29, 9.096, 12.722], [2.536, 8.618, 10.202], [0.341, 9.068, 11.729], [8.729, 4.48, 12.834], [1.683, 9.349, 5.9], [9.265, 6.665, 9.598], [3.358, 4.165, 8.496], [4.925, 0.256, 5.658], [8.713, 7.866, 10.502], [9.61, 0.079, 6.084], [5.833, 0.377, 8.124], [3.168, 1.651, 11.33], [0.012, 7.313, 8.776], [5.95, 8.423, 5.328], [5.747, 9.278, 8.394], [7.64, 1.42, 9.694], [0.783, 4.908, 12.627], [7.364, 8.308, 6.172], [6.124, 2.137, 12.157], [2.105, 6.207, 7.743], [3.389, 4.831, 12.393], [8.967, 1.576, 5.906], [8.522, 2.71, 14.652], [4.511, 8.769, 7.449], [5.25, 8.794, 9.863], [7.072, 8.589, 7.756], [4.584, 9.181, 5.855], [9.474, 0.894, 13.103], [2.58, 0.176, 11.833], [1.116, 0.447, 8.205], [4.532, 1.895, 12.137], [8.209, 4.13, 6.596], [3.106, 8.949, 5.177], [9.686, 6.964, 12.746], [2.026, 2.756, 11.579], [8.109, 0.053, 10.153], [6.789, 0.788, 12.727], [8.014, 2.541, 6.828], [8.266, 6.064, 8.497], [9.404, 8.319, 11.895], [0.682, 6.831, 7.372], [0.907, 7.991, 6.293], [0.859, 2.538, 14.142], [8.081, 0.042, 13.344], [1.533, 2.036, 8.19], [9.929, 1.842, 14.324], [8.243, 2.182, 8.4], [1.717, 5.032, 10.259], [2.145, 10.183, 7.212], [6.48, 2.259, 6.421], [1.582, 9.689, 10.927], [10.131, 0.107, 7.642], [10.202, 5.732, 6.716], [6.444, 3.399, 13.11], [7.892, 6.78, 6.003], [8.597, 5.654, 6.947], [3.987, 2.076, 7.23], [8.492, 9.428, 5.765], [9.624, 5.444, 10.597], [2.01, 4.367, 11.729], [3.829, 6.481, 9.736], [6.709, 2.37, 10.617], [5.31, 1.259, 6.862], [0.48, 10.253, 5.206], [3.555, 1.75, 9.756], [3.064, 2.584, 8.428], [1.028, 0.113, 9.756], [4.118, 7.937, 12.118], [2.675, 5.5, 9.063], [3.986, 7.925, 10.489], [9.82, 5.453, 12.206], [4.174, 0.498, 14.915], [8.35, 2.678, 17.881], [1.313, 9.051, 21.918], [1.234, 7.94, 17.909], [6.77, 9.107, 18.141], [6.622, 2.424, 19.867], [8.312, 9.051, 21.916], [2.935, 9.29, 18.344], [1.358, 6.575, 19.626], [3.064, 8.724, 23.731], [3.059, -0.034, 20.111], [1.264, 2.664, 18.028], [3.008, 7.764, 19.789], [1.309, 1.078, 21.716], [-0.405, 3.951, 18.324], [-0.494, 5.184, 20.026], [4.598, 5.728, 17.811], [4.812, 3.799, 21.917], [6.498, -0.1, 19.897], [8.313, 3.802, 21.92], [4.83, 6.708, 19.636], [-0.201, 7.122, 15.74], [3.062, 1.032, 23.671], [-0.439, 6.284, 23.681], [3.064, 10.163, 22.2], [6.536, 5.261, 20.0], [6.563, 6.282, 23.676], [1.314, 3.802, 21.915], [1.357, 5.183, 18.221], [8.528, 0.022, 18.007], [4.886, 2.953, 18.126], [4.812, 1.391, 19.593], [-0.435, 3.473, 23.73], [6.68, 7.732, 19.741], [4.812, 7.578, 23.307], [-0.438, 10.165, 22.201], [7.809, 1.304, 16.328], [6.561, 3.473, 23.732], [-0.465, -0.074, 20.11], [-0.438, 8.726, 23.73], [8.31, 1.079, 21.72], [3.187, 5.221, 20.025], [3.06, 3.928, 18.289], [4.824, 8.361, 18.219], [3.037, 2.54, 19.802], [8.296, 1.346, 19.635], [8.354, 6.591, 19.625], [8.312, 7.579, 23.307], [8.314, 6.33, 21.722], [3.064, 6.282, 23.679], [4.812, 2.327, 23.306], [4.81, 1.078, 21.72], [-0.438, 1.032, 23.673], [1.329, 1.351, 19.632], [6.561, 8.724, 23.731], [1.211, -0.037, 18.157], [4.81, 6.326, 21.723], [8.369, 5.32, 17.942], [8.313, 2.327, 23.306], [1.312, 7.58, 23.31], [8.555, 7.975, 17.972], [-0.377, 7.734, 19.931], [-0.437, 4.917, 22.207], [4.814, 9.049, 21.914], [3.063, 4.916, 22.205], [6.563, 1.031, 23.677], [-0.371, 9.185, 18.512], [6.563, 4.914, 22.205], [1.311, 6.33, 21.726], [1.313, 2.327, 23.302], [6.564, 10.165, 22.203], [3.062, 3.473, 23.73], [0.067, 4.024, 16.294], [3.791, 9.288, 13.92], [7.361, 5.121, 15.047], [6.195, 0.283, 17.079], [3.913, 0.582, 17.879], [3.057, 2.905, 16.3], [1.584, 7.409, 15.84], [2.812, 6.071, 15.73], [6.182, 2.449, 15.889], [4.652, 1.52, 16.317], [6.654, 3.977, 18.311], [7.878, -0.096, 14.925], [-0.374, 1.28, 15.86], [6.5, 7.598, 16.605], [4.632, 7.243, 16.475], [-0.466, 2.464, 19.799], [2.055, 8.084, 14.108], [8.344, 6.586, 16.115], [1.189, 2.715, 15.988], [3.397, 6.406, 13.589], [3.185, 8.549, 16.411], [4.826, 7.507, 14.644]]}, "run_times": ["melt and quench of 2 cells with the learned potential PET-MAD, 64 runs (166 atoms): 2,006 to 6,057 s each on 4 vCPUs (AMD EPYC, Intel Xeon).", "r²SCAN relaxation, 127 runs (166 atoms): 87 to 971 s each on 16 vCPUs (AMD EPYC, Intel Xeon).", "HSE06 single point, 4 runs (166 atoms): 554 to 1,938 s each on 16 vCPUs (AMD EPYC, Intel Xeon)."]}